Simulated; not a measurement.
{"formula": "Sm2OSeF2", "space_group": "P6_3/m", "property": "Raman spectrum", "method": {"name": "harmonic modes at Γ, from force constants, Born charges and Raman tensors by perturbation theory in r²SCAN, with Placzek's formula for a powder's areas at 532 nm and 300 K, off resonance", "program": "Our DFT code, with our own scripts for the modes, their symmetries and their areas", "known_error": "In our tests on 40 insulators, half of 110 measured Raman lines were met within 1.4%, and nine in ten within 7%; the line of largest area was the one that is measured strongest in 8 of 10 crystals (whose spectra we took from memory), and no efficiency was set against a measured one."}, "notes": ["Strongest means of largest area. Widths aren't calculated, and a narrow line may stand taller.", "Only a few kinds of bond are examined in naming a mode's motion, so it may also stretch others.", "Our tests of these vibrations against measurement had no crystal with a partly filled 4f shell in the core.", "The remaining notes are on the crystal's structure and ground state.", "Sm is calculated as trivalent, with its 4f electrons held in the core, so their moment and levels are left out. Its PAW file is pslibrary's, regenerated with an added f projector that was set by agreement with VASP.", "Sm's empty 4f level may really lie below the conduction band, and narrow the gap.", "The gap in r²SCAN is usually too narrow, unless a real 4f level lies inside it."], "structure": {"cell": {"a": 13.617, "c": 3.822}, "sites": [["Sm", "6h", 0.0553, 0.2888, 0.25], ["Sm", "6h", 0.1183, 0.6035, 0.25], ["O", "6h", 0.4269, 0.0147, 0.25], ["Se", "6h", 0.4865, 0.2812, 0.25], ["F", "6h", 0.0669, 0.7522, 0.25], ["F", "6h", 0.2088, 0.1072, 0.25]], "relaxed_in": "r²SCAN", "starting_structure": "a calculated one from the Materials Project"}, "values": {"lines_allowed_by_symmetry": 30, "strongest_line_cm-1": 155, "strongest_line_percent_of_area": 20, "strongest_line_efficiency_1e-9_per_cm_per_sr": 74, "total_efficiency_1e-9_per_cm_per_sr": 370, "lines": [{"frequency_cm-1": 72, "symmetry": "E1g", "area_percent_of_strongest": 2, "kinetic_energy_and_motion": "Sm 75%"}, {"frequency_cm-1": 72, "symmetry": "E2g", "area_percent_of_strongest": 3, "kinetic_energy_and_motion": "Sm 66%, Se 24%"}, {"frequency_cm-1": 75, "symmetry": "Ag", "area_percent_of_strongest": 8, "kinetic_energy_and_motion": "Sm 86%"}, {"frequency_cm-1": 107, "symmetry": "Ag", "area_percent_of_strongest": 62, "kinetic_energy_and_motion": "Sm 64%, Se 19%, F 16%"}, {"frequency_cm-1": 108, "symmetry": "E2g", "area_percent_of_strongest": 13, "kinetic_energy_and_motion": "Sm 72%, Se 23%"}, {"frequency_cm-1": 110, "symmetry": "E1g", "area_percent_of_strongest": 10, "kinetic_energy_and_motion": "Sm 67%, Se 31%"}, {"frequency_cm-1": 119, "symmetry": "Ag", "area_percent_of_strongest": 9, "kinetic_energy_and_motion": "Sm 74%, Se 24%"}, {"frequency_cm-1": 128, "symmetry": "E1g", "area_percent_of_strongest": 8, "kinetic_energy_and_motion": "Se 56%, Sm 44%"}, {"frequency_cm-1": 130, "symmetry": "E2g", "area_percent_of_strongest": 1, "kinetic_energy_and_motion": "Se 53%, Sm 46%"}, {"frequency_cm-1": 146, "symmetry": "E2g", "area_percent_of_strongest": 2, "kinetic_energy_and_motion": "Se 49%, Sm 46%"}, {"frequency_cm-1": 155, "symmetry": "Ag", "area_percent_of_strongest": 100, "kinetic_energy_and_motion": "Se 77%, Sm 18%"}, {"frequency_cm-1": 164, "symmetry": "Ag", "area_percent_of_strongest": 41, "kinetic_energy_and_motion": "Se 69%, Sm 26%"}, {"frequency_cm-1": 179, "symmetry": "E2g", "area_percent_of_strongest": 3, "kinetic_energy_and_motion": "Sm 62%, Se 23%"}, {"frequency_cm-1": 182, "symmetry": "Ag", "area_percent_of_strongest": 6, "kinetic_energy_and_motion": "Sm 97%"}, {"frequency_cm-1": 193, "symmetry": "E2g", "area_percent_of_strongest": 2, "kinetic_energy_and_motion": "Sm 71%, F 15%"}, {"frequency_cm-1": 217, "symmetry": "E2g", "area_percent_of_strongest": "<1", "kinetic_energy_and_motion": "F 82%"}, {"frequency_cm-1": 236, "symmetry": "E1g", "area_percent_of_strongest": 10, "kinetic_energy_and_motion": "F 88%; stretches Sm–F"}, {"frequency_cm-1": 244, "symmetry": "Ag", "area_percent_of_strongest": 5, "kinetic_energy_and_motion": "F 88%; stretches Sm–F"}, {"frequency_cm-1": 267, "symmetry": "E2g", "area_percent_of_strongest": 12, "kinetic_energy_and_motion": "F 80%; stretches Sm–F"}, {"frequency_cm-1": 296, "symmetry": "Ag", "area_percent_of_strongest": 10, "kinetic_energy_and_motion": "F 88%"}, {"frequency_cm-1": 319, "symmetry": "Ag", "area_percent_of_strongest": 22, "kinetic_energy_and_motion": "F 98%; stretches Sm–F"}, {"frequency_cm-1": 327, "symmetry": "E2g", "area_percent_of_strongest": 18, "kinetic_energy_and_motion": "F 86%; stretches Sm–F"}, {"frequency_cm-1": 335, "symmetry": "E1g", "area_percent_of_strongest": 2, "kinetic_energy_and_motion": "F 91%; stretches Sm–F"}, {"frequency_cm-1": 340, "symmetry": "Ag", "area_percent_of_strongest": 23, "kinetic_energy_and_motion": "F 81%; stretches Sm–F"}, {"frequency_cm-1": 371, "symmetry": "E2g", "area_percent_of_strongest": 4, "kinetic_energy_and_motion": "F 76%, O 23%; stretches Sm–F"}, {"frequency_cm-1": 402, "symmetry": "Ag", "area_percent_of_strongest": 30, "kinetic_energy_and_motion": "O 87%; stretches Sm–O"}, {"frequency_cm-1": 410, "symmetry": "E2g", "area_percent_of_strongest": 11, "kinetic_energy_and_motion": "O 75%, F 22%; stretches Sm–O"}, {"frequency_cm-1": 430, "symmetry": "E1g", "area_percent_of_strongest": 53, "kinetic_energy_and_motion": "O 91%; stretches Sm–O"}, {"frequency_cm-1": 484, "symmetry": "E2g", "area_percent_of_strongest": 26, "kinetic_energy_and_motion": "O 93%; stretches Sm–O"}, {"frequency_cm-1": 491, "symmetry": "Ag", "area_percent_of_strongest": 6, "kinetic_energy_and_motion": "O 95%; stretches Sm–O"}], "optical_modes_by_where_symmetry_allows_them": {"Raman": "12Ag + 6E1g + 12E2g", "infrared": "5Au + 11E1u", "neither Raman nor infrared": "6Bg + 12Bu + 6E2u"}, "mean_electronic_permittivity": 4.45}, "ground_state": {"method": "r²SCAN", "program": "our DFT code", "energy_above_hull_meV_per_atom": 0, "magnetic_order_without_4f_moments": "none"}, "notes_on_the_results": {"notes": ["In the vibration at 155 cm⁻¹, with the largest move of an atom taken as 0.1 Å, the first-order changes of length include −0.02 to +0.02 Å for Sm–O (2.31 to 2.32 Å long) and −0.09 to +0.08 Å for Sm–Se (3.08 to 3.10 Å long).", "For the three strongest lines, the sites with at least 15% of the kinetic energy are: Se (77%) in the Ag line at 155 cm⁻¹; Sm1 (55%) and Se (19%) in the Ag line at 107 cm⁻¹; O (91%) in the E1g line at 430 cm⁻¹. An element's sites are numbered in the structure's order.", "A separate calculation of its harmonic spectrum, by frozen waves, found no imaginary mode at its own wavevectors."]}, "run_times": {"this_property": ["Our DFT code, r²SCAN DFPT Γ-point phonons, permittivity and Born charges with their ground state (36 atoms, 24 k-points, 160-point k-mesh for the field's response in a reduced basis): 32 min on 16 vCPUs (AMD EPYC).", "Our DFT code, r²SCAN DFPT Raman tensors and χ⁽²⁾ with their ground state (36 atoms, 16 k-points, 160-point k-mesh for the field's response in a reduced basis): 1.7 h on 32 vCPUs (Intel Xeon).", "Together these used 64 vCPU-hours."]}}